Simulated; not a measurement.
{"formula": "Rb3CaPb2F9", "space_group": "P-3m1", "property": "refractive index and optical absorption", "method": {"name": "r²SCAN by independent particles, moved to HSE06's gap, without excitons, local fields, phonons or spin–orbit coupling", "program": "dft", "known_error": "In our tests on 54 crystals with direct gaps over 1.2 eV, it missed the refractive index measured below the gap by 3% on average, while Abbe numbers were about a quarter too high, and absorption near the edge was often only half the measured."}, "notes": ["If p, d or f levels of Pb form a band edge, spin–orbit coupling mixes them, which can shrink the spread between polarisations.", "The onsets share the error of HSE06's gap. In our tests on ten halides of Tl or Pb, HSE06 without spin–orbit coupling missed the measured gap by 0.3 eV on average, either way.", "In our tests on five halides of Tl or Pb, HSE06's gap with the coupling was 0.4 to 1.0 eV narrower than the measured one.", "The remaining notes are on the crystal's structure and ground state.", "Without spin–orbit coupling, the gap in r²SCAN of a halide of Tl or Pb is typically about 10% too narrow.", "With spin–orbit coupling a gap in r²SCAN is usually too narrow, so it needn't be nearer the real one than the gap without."], "caution": "Some of these results are doubtful; see the notes after them.", "values": {"refractive_index_at_long_wavelengths": 1.57, "electronic_permittivity": 2.48, "refractive_index_at_589_nm": 1.6, "birefringence_at_long_wavelengths": 0.003, "birefringence_at_589_nm": 0.003, "abbe_number": 35, "onset_of_direct_absorption_at_1_per_μm_eV": 5.31, "onset_above_band_gap_eV": 0.04, "onset_of_direct_absorption_at_10_per_μm_eV": 5.56, "direct_absorption_at_589_nm_per_μm": 0, "efficiency_of_an_ideal_solar_cell_0.5_μm_thick_by_direct_absorption_percent": 0.0}, "structure": {"cell": {"a": 6.623, "c": 8.091}, "sites": [["Rb", "1a", 0, 0, 0], ["Rb", "2d", "1/3", "2/3", 0.3302], ["Ca", "1b", 0, 0, 0.5], ["Pb", "2d", "1/3", "2/3", 0.8217], ["F", "3e", 0.5, 0, 0], ["F", "6i", 0.158, 0.842, 0.6589]], "relaxed_in": "r²SCAN", "starting_structure": "a calculated one from the Alexandria database"}, "ground_state": {"method": "r²SCAN", "program": "dft", "energy_above_hull_meV_per_atom": 48, "magnetic_order": "none"}, "notes_on_the_results": {"notes": ["Every transition is moved up by 0.72 eV, which makes the least direct gap 5.27 eV, as in HSE06. That is also its band gap.", "The transition across r²SCAN's least direct gap, at Γ, is allowed: its Kane energy 2|p|²/m is 1.82 eV, as a mean over polarisations (0.00 across c and 5.4 along c).", "Some polarisation reaches 1 per μm at 5.27 eV, and at 5.49 eV all of them do, a spread of 0.21 eV. By axis, it is first reached at 5.49 eV across c and 5.27 eV along c.", "Up to 12 eV, the mean ε₂, smoothed by 0.1 eV, has peaks of 2.8 at 6.6 eV, 2.3 at 9.0 eV, 1.5 at 9.9 eV and 1.8 at 11.8 eV.", "Spin–orbit coupling, which is left out, narrows the least direct gap by 0.80 eV, and may move the onsets by as much."]}, "run_times": {"this_property": ["HSE06 single point with band energies (15 atoms, 18 k-points, bands at 3 k-points): 20 s on 16 vCPUs (Intel Xeon).", "r²SCAN single point with independent-particle optics (15 atoms, 72 k-points, 128 bands, k·p interpolation between the k-points): 32 s on 4 vCPUs (Intel Xeon).", "r²SCAN single point with independent-particle optics (15 atoms, 72 k-points, 1 k-point for the optics, 40 empty bands): 14 s on 4 vCPUs (Intel Xeon).", "Together these used 8.4 vCPU-minutes."]}}